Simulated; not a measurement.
{"formula": "Al2Se3", "space_group": "Cc", "property": "Seebeck coefficient against doping and temperature", "of": {"carriers": "electrons"}, "method": {"name": "Boltzmann equation at a constant relaxation time, on r²SCAN's bands with spin–orbit coupling", "program": "The DFT code and BoltzTraP2 26.3.1"}, "notes": ["BoltzTraP2 interpolated the bands from 382 k-points that symmetry leaves distinct, and misses further points near the edges by about 1 meV.", "Each mass is that of one parabolic band with as many electrons and the same conductivity or Seebeck coefficient.", "The values without an axis are for grains of all orientations side by side. In so low a symmetry the axes are the conductivity's principal ones, which are found anew at each doping and temperature.", "While one sign of carrier conducts, the coefficient depends on how the relaxation time changes with energy, and not on its length. The second set of values has scattering in proportion to the density of states, which in doped crystals missed measurements by more, nearly always falling short, and sometimes had the wrong sign.", "Doping only moves the Fermi level in the static crystal's bands, which is crude at 10²¹ per cm³. Phonon drag and polarons are left out, and whether the crystal can be so doped or so heated isn't calculated.", "The remaining notes are on the crystal's structure and ground state.", "The gap in r²SCAN is typically 20 to 30% too narrow, by our tests."], "caution": "Some of these results are doubtful; see the notes after them.", "values": {"net_doping_per_cm3": [1e+18, 1e+19, 1e+20, 1e+21], "seebeck_coefficient_microvolt_per_K": {"300 K": [-318, -144, -111, -47], "600 K": [-487, -306, -195, -86], "900 K": [-621, -428, -262, -121]}, "seebeck_coefficient_with_scattering_by_density_of_states_microvolt_per_K": {"300 K": [-262, -93, 41, -9], "600 K": [-364, -174, -21, -1], "900 K": [-452, -258, -84, 2]}, "seebeck_coefficient_by_axis_microvolt_per_K": {"best conducting": {"300 K": [-320, -148, -132, -47], "600 K": [-509, -328, -214, -82], "900 K": [-637, -443, -270, -111]}, "second": {"300 K": [-318, -144, -106, -43], "600 K": [-481, -299, -187, -85], "900 K": [-615, -422, -257, -125]}, "third": {"300 K": [-316, -140, -76, -53], "600 K": [-457, -273, -161, -101], "900 K": [-594, -402, -245, -143]}}, "conductivity_over_relaxation_time_1e18_per_ohm_m_s": {"300 K": [0.11, 1.0, 7.6, 51], "600 K": [0.086, 0.83, 6.7, 45], "900 K": [0.062, 0.61, 5.5, 39]}, "conductivity_over_relaxation_time_by_axis_1e18_per_ohm_m_s": {"best conducting": {"300 K": [0.14, 1.3, 11, 90], "600 K": [0.12, 1.1, 10, 77], "900 K": [0.093, 0.92, 8.6, 64]}, "second": {"300 K": [0.096, 0.92, 6.5, 39], "600 K": [0.074, 0.71, 5.6, 35], "900 K": [0.052, 0.51, 4.5, 31]}, "third": {"300 K": [0.095, 0.91, 5.3, 25], "600 K": [0.068, 0.63, 4.3, 23], "900 K": [0.042, 0.41, 3.4, 22]}}, "fermi_level_above_the_conduction_band_bottom_eV": {"300 K": [-0.03, 0.06, 0.2, 0.37], "600 K": [-0.13, 0.0, 0.15, 0.35], "900 K": [-0.3, -0.11, 0.08, 0.32]}, "conductivity_mass_in_electron_masses": {"300 K": [0.26, 0.27, 0.37, 0.55], "600 K": [0.33, 0.34, 0.42, 0.62], "900 K": [0.45, 0.46, 0.52, 0.72]}, "seebeck_mass_in_electron_masses": {"300 K": [0.25, 0.27, 0.88, 1.6], "600 K": [0.48, 0.53, 0.99, 1.5], "900 K": [0.9, 0.93, 1.2, 1.5]}, "highest_power_factor_over_relaxation_time_1e10_W_per_m_K2_s": {"300 K": 17, "600 K": 41, "900 K": 61}, "doping_at_that_power_factor_per_cm3": {"300 K": 4e+20, "600 K": 5e+20, "900 K": 6e+20}, "seebeck_coefficient_at_that_power_factor_microvolt_per_K": {"300 K": -89, "600 K": -129, "900 K": -152}, "with_a_coefficient_of_at_least_100_microvolt_per_K": {"highest_power_factor_over_relaxation_time_1e10_W_per_m_K2_s": {"300 K": 16}, "doping_at_that_power_factor_per_cm3": {"300 K": 3e+20}, "seebeck_coefficient_at_that_power_factor_microvolt_per_K": {"300 K": -100}}, "gap_of_these_bands_eV": 2.51}, "structure": {"cell": {"a": 11.824, "b": 6.78, "c": 7.392, "beta": 121.09}, "sites": [["Al", "4a", 0, 0.0657, 0], ["Al", "4a", 0.1589, 0.4035, 0.4879], ["Se", "4a", 0.0292, 0.4139, 0.1035], ["Se", "4a", 0.2021, 0.0889, 0.6288], ["Se", "4a", 0.3628, 0.4112, 0.1152]], "relaxed_in": "r²SCAN", "starting_structure": "a measured one from the Crystallography Open Database"}, "ground_state": {"method": "r²SCAN", "program": "dft", "energy_above_hull_meV_per_atom": 0, "magnetic_order": "none"}, "notes_on_the_results": {"notes": ["The bands have a gap of 2.51 eV, against a gap of 2.52 eV without spin–orbit coupling.", "Within 0.3 eV of their bottom, the conduction bands have minima at Γ (one valley), at a point near k = (0.4, 0.51, −0.12) (4 valleys, 0.20 eV higher), at a point near k = (0.97, 0, −0.37) (2 valleys, with one spin, 0.27 eV higher) and at a point near k = (0.97, 0, −0.37) (2 valleys, with one spin, 0.29 eV higher). Here k is in the reciprocal axes of the conventional cell. Valleys with a barrier of under 15 meV between them count as one. Where the coupling parts the spins, a valley that is named for a point may lie beside it.", "The highest power factor is sought among the dopings of 10¹⁷ to 10²¹ per cm³ that give the coefficient the carriers' own sign, and leave the Fermi level within 0.5 eV of the gap. At 300 K its coefficient is under 100 μV/K in size, so the carriers' own conduction of heat would leave a poor thermoelectric."], "on_the_method": {"known_error": "In our only tests with gaps over 1 eV in r²SCAN, on three oxides and TiCoSb, whose gaps reach 2.2 eV, it fell short of all 14 measured coefficients, typically by a third."}}, "run_times": {"this_property": ["r²SCAN+SOC single point with band energies, 3 runs (10 atoms, 36 k-points): from 29 s (bands at 46 k-points) to 83 s (bands at 216 k-points) on 16 vCPUs (AMD EPYC), summing to 2.7 min.", "BoltzTraP2, band interpolation and Boltzmann transport (10 atoms, 16 bands, 382 irreducible k-points): 6 s on 4 vCPUs (Intel Xeon).", "BoltzTraP2, band interpolation and search for valleys (10 atoms, 16 bands, 382 irreducible k-points): 3 s on 4 vCPUs (Intel Xeon).", "Together these used 44 vCPU-minutes."]}}